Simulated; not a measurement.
{"formula": "FeNi3P2", "space_group": "Ibam", "property": "magnetic ground state among collinear orders", "method": {"name": "r²SCAN", "program": "dft", "known_error": "On metals of V to Ni other than oxides and halides in our tests, it told rightly whether a magnet has a net moment or is an antiferromagnet in 82 of 96, made strong magnets' net moments 14% too large on average, and gave moments to 13 of 22 that have no magnetic order. Its competing phases and elements may have used any of our builds. Put on one zero, their energies agreed within 0.13 meV per atom in nine of ten, but about one magnetic run in fifty ended in another state."}, "notes": ["r²SCAN puts the magnetic metals Cr, Fe and Co too low in energy beside many of their compounds, so one that has been made can seem unstable, most of all where that element is among its competing phases."], "values": {"magnetic_order": "none", "kind_of_order_is_decided_in_this_method": true, "net_moment_μB_per_formula_unit": 0.0}, "structure": {"cell": {"a": 4.859, "b": 11.08, "c": 4.964}, "sites": [["Fe", "4a", 0, 0, 0.25], ["Ni", "4b", 0.5, 0, 0.25], ["Ni", "8j", 0.2467, 0.3165, 0], ["P", "8j", 0.2324, 0.124, 0]], "relaxed_in": "r²SCAN", "starting_structure": "a calculated one from the Alexandria database"}, "ground_state": {"method": "r²SCAN", "program": "dft", "energy_above_hull_meV_per_atom": 67}, "notes_on_the_results": {"notes": ["No lower state came from starting with parallel or opposed spins."]}}